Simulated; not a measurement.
{"formula": "Tl3NpBr6", "space_group": "P2_1/c", "property": "orbital make-up of the electronic states", "method": {"name": "r²SCAN+U (U = 1 eV on Np), with Löwdin's projections of the states", "program": "dft", "known_error": "We haven't tested it with a U on an f shell, and without a U another choice of orbitals often changes a share by 10 to 60% of itself, and typically moves a centre by 0.1 eV, or by 0.3 for an early metal's d and 0.7 for a metal's p."}, "notes": ["The DFT code projects the states on free atoms' orbitals, made orthogonal by Löwdin's method, and our own script averages over energy, so counts and shares are approximate.", "A shell's centre is the mean energy of the middle 80% of its filled states, over all its element's atoms, and its marks are the means around their 10% and 90% points. Its count includes its share of the bonds, so a formally empty shell has one too.", "Energies are from the valence-band top, and states are counted down to −12 eV, or −17 for Tl 6s, Tl 6p, Np 6d and Br 4p. A shell may have gaps between its marks, so its centre is a mean and needn't be a level. Weight in a distant band can pull a mark far out, and the centre too.", "The U lowers the filled states of the shell that it acts on and raises the empty ones, so these figures depend on its size.", "In reality the 5f states of Np are much changed by spin–orbit coupling and by correlation, which are left out, so their figures are only a rough guide.", "The shares of the highest filled and the lowest empty state are means over any states that are degenerate with them. Those within 0.3 eV can differ, since a flatter band nearby can outweigh that state.", "The rest of the states lies in shells that aren't named, such as most elements' outer s, or in no orbital, as between the atoms. Most metals' empty p shells aren't projected on, so their neighbours' counts and shares take in part of that weight.", "The d shell of Np is wide enough to take in part of the neighbours' states, so its weight in the filled states can be too high.", "These states are calculated without spin–orbit coupling, which would split Br 4p and Tl 6p.", "The remaining notes are on the crystal's structure and ground state.", "The ground state's moments on neptunium are the spins alone, without the orbital moments that spin–orbit coupling brings. The real moments on neptunium, and their order, may be quite different, or they may vanish.", "With spin–orbit coupling a gap in r²SCAN+U is usually too narrow, so it needn't be nearer the real one than the gap without.", "r²SCAN+U can choose the wrong magnetic order, or give one to a crystal that really has none."], "caution": "The crystal's structure or ground state is in some doubt; see the notes after the results.", "values": {"filled_shells": {"Tl 6s": {"electrons_per_atom": 2.0, "centre_eV": -4.31, "lower_mark_eV": -5.4, "upper_mark_eV": -1.4}, "Tl 6p": {"electrons_per_atom": 0.7, "centre_eV": null, "lower_mark_eV": null, "upper_mark_eV": -2.0}, "Np 6d": {"electrons_per_atom": 1.7, "centre_eV": null, "lower_mark_eV": null, "upper_mark_eV": -2.0}, "Np 5f": {"electrons_per_atom": 4.2, "centre_eV": -0.39, "lower_mark_eV": -1.9, "upper_mark_eV": -0.1}, "Br 4p": {"electrons_per_atom": 5.4, "centre_eV": -2.42, "lower_mark_eV": -3.7, "upper_mark_eV": -1.5}}, "shares_within_0.3_eV_of_the_valence_band_top_percent": {"Np 5f": 85, "Br 4p": 13, "Tl 6s": 1, "Tl 6p": 1, "the rest": 1}, "shares_within_0.3_eV_of_the_conduction_band_bottom_percent": {"Np 5f": 87, "Tl 6p": 7, "Br 4p": 3, "Np 6d": 1, "the rest": 2}, "shares_of_the_highest_filled_state_percent": {"Np 5f": 74, "Br 4p": 22, "Tl 6s": 3, "the rest": 1}, "shares_of_the_lowest_empty_state_percent": {"Np 5f": 79, "Tl 6p": 17, "Br 4p": 1, "Np 6d": 1, "the rest": 3}, "other_spins_edge_below_the_valence_band_top_eV": 1.08, "other_spins_edge_above_the_conduction_band_bottom_eV": 0.23, "top_and_bottom_have_opposite_spins": false}, "structure": {"cell": {"a": 7.675, "b": 8.714, "c": 13.042, "beta": 120.99}, "sites": [["Tl", "2a", 0, 0, 0], ["Tl", "4e", 0.1973, 0.0909, 0.7369], ["Np", "2d", 0.5, 0, 0.5], ["Br", "4e", 0.1345, 0.1657, 0.4477], ["Br", "4e", 0.2686, 0.7153, 0.4206], ["Br", "4e", 0.4146, 0.0682, 0.2603]], "relaxed_in": "r²SCAN+U (U = 1 eV on Np)", "starting_structure": "a calculated one from the Alexandria database"}, "ground_state": {"method": "r²SCAN+U", "program": "dft", "energy_above_hull_meV_per_atom": 28, "magnetic_order": "ferromagnetic", "kind_of_order_is_decided_in_this_method": false}, "notes_on_the_results": {"notes": ["Part of Tl 6p lies far down, among the s bands, which pull its lower mark down to −14.6 eV, and can pull its centre too, which comes out at −4.52 eV, so neither is given as a value.", "Part of Np 6d lies far down, among the s bands, which pull its lower mark down to −14.7 eV, and can pull its centre too, which comes out at −4.49 eV, so neither is given as a value.", "The remaining notes are on the crystal's structure and ground state.", "The magnetic order is undecided, since the lowest states are too close to rank with confidence. The spins lie 7.7 Å or more apart and hardly couple, so they would be paramagnetic at all but the lowest temperatures.", "The electrons with a U may settle in several states, and this is the lowest that a search found in this cell."]}, "run_times": {"this_property": ["r²SCAN+U single point with density of states (20 atoms, 36 k-points, 280-point k-mesh for the density of states, spin-polarised): 3.2 min on 16 vCPUs (Intel Xeon)."]}}